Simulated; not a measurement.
{"formula": "Ta2NiS5", "space_group": "Cmcm", "property": "vacancy", "of": {"defect": "Ni vacancy", "charge": 0}, "method": {"name": "r²SCAN+rVV10 supercell, relaxed in a fixed cell", "program": "dft", "known_error": "In 25 pure metals the vacancy's energy was 0.3 eV from the measured one on average and up to 1.1 eV off; no alloy or metallic compound was checked, and of magnetic compounds only two oxides, whose O vacancies were 0.3 and 0.9 eV too high."}, "notes": ["It is in a supercell of 80 atoms that repeats every 10.5 Å.", "In the compound the chemical potential of Ni is at most its element's, and wherever it is lower, the vacancy costs less by as much.", "The values leave out spin–orbit coupling."], "caution": "The crystal's structure or ground state is in some doubt; see the notes after the results.", "structure": {"cell": {"a": 3.415, "b": 12.221, "c": 15.107}, "sites": [["Ni", "4c", 0, 0.2003, 0.25], ["Ta", "8f", 0, 0.2777, 0.6092], ["S", "4c", 0, 0.8196, 0.25], ["S", "8f", 0, 0.0862, 0.1368], ["S", "8f", 0, 0.3512, 0.0493]], "relaxed_in": "r²SCAN+rVV10", "starting_structure": "a calculated one from the Materials Project"}, "values": {"formation_energy_with_its_atom_put_in_its_element_eV": 1.26, "the_same_with_no_atom_moved_eV": 1.38, "element_as": "ferromagnetic fcc Ni (space group Fm-3m)", "change_of_net_moment_muB": 0.0}, "ground_state": {"method": "r²SCAN+rVV10", "program": "dft", "energy_above_hull_meV_per_atom": 1, "magnetic_order": "none"}, "notes_on_the_results": {"notes": ["Relaxing moves the nearest atoms: 4 S by up to 0.14 Å inwards.", "A learned potential (PET-OMat) gave DFT its first guess, and found no other low minimum by pushing the atoms around this vacancy.", "The remaining notes are on the crystal's structure and ground state.", "The ground state's bands, in r²SCAN+rVV10, touch or overlap only slightly, and that functional can close a real gap."]}, "run_times": {"this_property": ["The learned potential PET-OMat, relaxations of a supercell with a vacancy (79 atoms, 1 defect position): 58 s on 16 vCPUs (AMD EPYC).", "r²SCAN+rVV10 relaxation in a fixed cell, 2 runs (16 k-points): 50 s (80 atoms, 4 steps) and 65 s (79 atoms, 5 steps) on 16 vCPUs (AMD EPYC).", "r²SCAN+rVV10 single point, 5 runs: from 11 s (16 atoms, 480 k-points) to 3.0 min (79 atoms, 96 k-points) on 16 vCPUs (AMD EPYC), summing to 6.2 min.", "r²SCAN+rVV10 single point (16 atoms, 80 k-points): 16 s on 4 vCPUs (AMD EPYC).", "Together these used 2.5 vCPU-hours.", "Its runs, timed or not, include those on the perfect crystal, but not any shared ones behind its element's energy."]}}